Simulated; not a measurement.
{"formula": "Sr2AcPaN4", "space_group": "P2/m", "property": "orbital make-up of the electronic states", "method": {"name": "r²SCAN, with Löwdin's projections of the states", "program": "our DFT code", "known_error": "In our tests on 61 crystals, our DFT code and VASP agreed within 0.05 eV on a centre and 1 point on a share nine times in ten, but another choice of orbitals often changes a share by 10 to 60% of itself, and typically moves a centre by 0.1 eV, or by 0.3 for an early metal's d and 0.7 for a metal's p."}, "notes": ["Our DFT code projects the states on free atoms' orbitals, made orthogonal by Löwdin's method, and our own script averages over energy, so counts and shares are approximate.", "A shell's centre is the mean energy of the middle 80% of its filled states, over all its element's atoms, and its marks are the means around their 10% and 90% points. Its count includes its share of the bonds, so a formally empty shell has one too.", "What a shell has below the lowest energy that is counted, as in the 2s bands of N, O and F, is left out, so its count can be short.", "Energies are from the valence-band top, and states are counted down to −12 eV. A shell may have gaps between its marks, so its centre is a mean and needn't be a level. Weight in a distant band can pull a mark far out, and the centre too.", "In reality the 5f states of Pa are much changed by spin–orbit coupling and by correlation, which are left out, so their figures are only a rough guide.", "The shares of the highest filled and the lowest empty state are means over any states that are degenerate with them. Those within 0.3 eV can differ, since a flatter band nearby can outweigh that state.", "The rest of the states lies in shells that aren't named, such as most elements' outer s, or in no orbital, as between the atoms. Most metals' empty p shells aren't projected on, so their neighbours' counts and shares take in part of that weight.", "The empty d shell of Sr is projected on for the shares, and not for the counts.", "The d shells of Sr, Ac and Pa are wide enough to take in part of the neighbours' states, so their weight in the filled states can be too high.", "The f shell of Ac is empty in the free atom, so its count is mixed in from other states, and its weight in the filled states depends much on the projection.", "The remaining notes are on the crystal's structure and ground state.", "Few compounds of Pa have been made, so a missing competing phase is likelier than usual.", "With spin–orbit coupling a gap in r²SCAN is usually too narrow, so it needn't be nearer the real one than the gap without."], "values": {"filled_shells": {"Ac 6d": {"electrons_per_atom": 1.5, "centre_eV": -1.95, "lower_mark_eV": -6.2, "upper_mark_eV": -0.8}, "Ac 5f": {"electrons_per_atom": 0.5, "centre_eV": -2.21, "lower_mark_eV": -9.8, "upper_mark_eV": -0.6}, "Pa 6d": {"electrons_per_atom": 2.1, "centre_eV": -2.24, "lower_mark_eV": -5.4, "upper_mark_eV": -1.1}, "Pa 5f": {"electrons_per_atom": 1.5, "centre_eV": -1.26, "lower_mark_eV": -3.9, "upper_mark_eV": -0.6}, "N 2p": {"electrons_per_atom": 4.1, "centre_eV": -1.55, "lower_mark_eV": -2.7, "upper_mark_eV": -0.5}}, "shares_within_0.3_eV_of_the_valence_band_top_percent": {"N 2p": 76, "Sr 4d": 7, "Pa 5f": 2, "Ac 6d": 2, "Ac 5f": 2, "Pa 6d": 1, "the rest": 10}, "shares_within_0.3_eV_of_the_conduction_band_bottom_percent": {"Sr 4d": 55, "Ac 6d": 23, "Pa 6d": 12, "Pa 5f": 4, "N 2p": 3, "the rest": 3}, "shares_of_the_highest_filled_state_percent": {"N 2p": 83, "Pa 5f": 2, "Ac 5f": 1, "the rest": 14}, "shares_of_the_lowest_empty_state_percent": {"Sr 4d": 61, "Ac 6d": 26, "Pa 6d": 9, "N 2p": 1, "the rest": 3}}, "structure": {"cell": {"a": 6.448, "b": 3.732, "c": 6.539, "beta": 110.38}, "sites": [["Sr", "1a", 0, 0, 0], ["Sr", "1f", 0, 0.5, 0.5], ["Ac", "1e", 0.5, 0.5, 0], ["Pa", "1g", 0.5, 0, 0.5], ["N", "2m", 0.2963, 0, 0.7156], ["N", "2n", 0.2852, 0.5, 0.2797]], "relaxed_in": "r²SCAN", "starting_structure": "a calculated one from the Alexandria database"}, "ground_state": {"method": "r²SCAN", "program": "our DFT code", "energy_above_hull_meV_per_atom": 55, "magnetic_order": "none"}, "notes_on_the_results": {"notes": ["The remaining notes are on the crystal's structure and ground state.", "At its size, the gap in r²SCAN is typically 20 to 40% too narrow, by our tests, and can be under half the real one."]}, "run_times": {"this_property": ["Our DFT code, r²SCAN single point with density of states, 2 runs (8 atoms, 200 k-points, 1,215-point k-mesh for the density of states): 12 to 28 s each on 16 vCPUs.", "Of these, the runs added for the analysis of the shells (methods run: r²SCAN) used 7.5 vCPU-minutes.", "Of these, the runs added for the analysis of the band edges (methods run: r²SCAN) used 3.2 vCPU-minutes.", "A calculation may also rest on runs that weren't added for it."]}}